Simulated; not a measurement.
{"material": "amorphous Hf₈₈Zr₁₂ oxide", "nominal_atomic_percent": {"Hf": 29.33, "O": 66.67, "Zr": 4.0}, "how_its_cells_were_made": "The learned potential PET-MAD-S 1.6 cooled 6 melts of about 99 atoms (starting temperature 4300 to 4500 K) at 95 to 290 K/ps, with its pressure corrected to DFT's, to 45% of their starting temperature, and then to 300 K in a few ps. VASP, in r²SCAN+rVV10 without spin, then relaxed each glass's atoms and volume at 0 K. Springs kept the hot anions from pairing. So fast a quench leaves more disorder than a real glass has, and the composition may really crystallise or unmix.", "cell": "Number 1 of 6. One cell's values scatter about the glass's.", "atoms_in_the_cell": {"Hf": 29, "O": 66, "Zr": 4}, "structure": {"method": "A learned potential's quench, last relaxed in r²SCAN+rVV10 by our DFT code.", "cubic_cell_side_angstrom": 10.803, "positions_angstrom": {"Hf": [[10.14, 9.73, 10.4], [10.15, 2.82, 5.59], [6.38, 4.25, 5.67], [10.16, 0.46, 2.35], [4.46, 7.22, 0.68], [0.42, 7.58, 5.32], [2.95, 5.41, 4.38], [1.65, 1.25, 10.06], [10.78, 5.12, 3.11], [1.98, 7.57, 9.17], [2.33, 0.85, 4.03], [4.9, 7.08, 7.79], [5.67, 1.06, 5.11], [4.51, 4.16, 9.29], [10.33, 5.8, 10.62], [8.5, 10.29, 5.54], [2.66, 4.36, 1.37], [9.39, 8.14, 2.61], [5.87, 9.37, 2.77], [8.32, 2.71, 0.09], [0.76, 0.08, 7.05], [4.32, 1.47, 0.92], [7.24, 7.17, 4.98], [3.21, 2.43, 6.8], [3.68, 9.0, 5.07], [6.06, 4.41, 2.62], [6.99, 9.97, 10.58], [8.73, 4.53, 8.09], [3.8, 10.23, 8.38]], "O": [[5.26, 3.36, 7.24], [3.66, 5.36, 10.69], [5.68, 5.75, 9.01], [8.35, 6.16, 6.84], [7.4, 3.3, 8.93], [5.86, 0.22, 1.34], [0.35, 6.96, 7.28], [3.24, 0.15, 10.39], [8.68, 9.8, 1.08], [8.46, 9.15, 9.28], [5.82, 6.21, 6.23], [9.74, 3.73, 3.91], [0.53, 7.21, 3.24], [7.76, 1.0, 9.94], [9.34, 7.31, 4.57], [7.45, 8.11, 3.07], [1.85, 4.12, 3.29], [1.9, 9.33, 8.25], [5.44, 8.17, 4.48], [2.36, 1.06, 8.17], [0.42, 1.4, 3.7], [0.65, 4.73, 1.19], [1.95, 9.6, 3.73], [4.41, 3.32, 1.86], [1.11, 5.66, 9.38], [2.79, 4.32, 6.04], [2.33, 7.77, 0.31], [10.36, 9.22, 6.45], [9.56, 9.91, 3.79], [9.52, 6.32, 1.66], [2.76, 3.71, 8.41], [0.33, 0.57, 0.57], [4.49, 8.93, 6.91], [5.72, 10.49, 9.11], [5.05, 2.32, 9.87], [7.77, 8.65, 6.45], [2.54, 7.34, 5.07], [7.16, 0.79, 6.57], [10.76, 7.94, 9.8], [7.02, 3.68, 1.05], [7.26, 5.33, 4.13], [2.51, 2.76, 0.13], [5.6, 6.04, 1.74], [4.48, 10.56, 4.03], [9.78, 0.93, 6.16], [3.77, 2.02, 4.9], [0.69, 5.52, 5.17], [4.67, 0.9, 7.11], [8.99, 1.83, 1.72], [7.0, 10.61, 4.16], [2.91, 0.99, 2.18], [3.06, 6.43, 7.75], [10.54, 3.89, 7.35], [4.76, 4.76, 4.27], [6.1, 8.48, 0.72], [9.67, 3.96, 10.05], [8.88, 6.24, 9.25], [6.36, 2.73, 4.32], [4.03, 8.61, 2.2], [2.45, 10.46, 5.95], [0.16, 9.09, 1.52], [1.27, 2.02, 6.1], [0.0, 0.26, 8.94], [8.22, 3.52, 6.31], [4.13, 8.18, 9.42], [2.95, 6.26, 2.35]], "Zr": [[9.17, 7.75, 7.85], [1.98, 8.24, 2.23], [1.42, 5.07, 7.37], [6.41, 1.56, 8.34]]}}, "density": {"method": "The volume that VASP's r²SCAN+rVV10 gave after the learned potential's quench.", "known_error": "It was 4% from the measured density (root mean square) in 45 oxide glasses and dense films.", "g_per_cm3": 8.69}, "thermal_conductivity": {"method": "Calculated by the harmonic theory of Allen and Feldman, in r²SCAN+rVV10 without spin, by our plane-wave PAW DFT code. That relaxed the cell's atoms again at its volume, to 0.003 eV/Å, and found its force constants by perturbation theory, at 500 eV and Γ. They were interpolated to 4×4×4 wavevectors, with the long-ranged forces of the Born charges. A mode's diffusivity sums its couplings to the others by the heat flux, and we gave that sum's delta function a Gaussian's standard deviation of 1.1 meV, which is four spacings of the lower half of the modes. The modes have Bose–Einstein statistics, and the structure is frozen at every temperature. Anharmonicity, the long free paths of sound waves, any electrons' heat and a film's interfaces are left out.", "known_error": "It usually reads low, and it failed its check on films. For about 55 bulk oxide glasses at room temperature, it gave a median 0.8 of the measured value, and 0.65 to 1.1 for eight in ten. About a quarter of those were measured as diffusivities, which we multiplied by our own heat capacities. For 19 oxide and nitride films the median was 0.8 too, but that range was 0.5 to 1.6, and it predicted the changes between one laboratory's films no better than assuming none. In–Zn and In–Ga–Zn oxides read 0.45 to 0.75, and no oxide of Hf or Zr could be checked. Other temperatures are nearly unchecked, and the cold values can be much lower still, as Si₃N₄'s was at 100 K.", "cautions": ["Some of these results are doubtful; see the notes after them."], "at_300_k_w_per_m_k": 0.815, "along_x_y_and_z_at_300_k_w_per_m_k": [0.776, 0.829, 0.84], "by_temperature_w_per_m_k": {"100 K": 0.391, "150 K": 0.544, "200 K": 0.663, "250 K": 0.751, "300 K": 0.815, "400 K": 0.896, "500 K": 0.941, "600 K": 0.968}, "notes_on_the_results": {"cautions": ["In this cell, some interpolated modes away from Γ are imaginary, and are left out."]}}, "dielectric_response": {"method": "Perturbation theory in r²SCAN+rVV10 by our DFT code, on a shifted 2×2×2 mesh, with the ions' part from the harmonic modes at Γ. One soft mode can dominate that part in a cell.", "known_error": "These weren't themselves checked against measurements. In 356 oxide cells both constants were a median 2% above those of a method in VASP, whose static constant erred by about 25% against measured oxides. That one was 1.6 to 1.8 times too high for five of nine films with much La or Zr, and only 0.4 to 0.6 of the four highest measured constants, those of Nb₂O₅, SrTa₂O₆, LaLuO₃ and a bismuth borate.", "electronic_dielectric_constant": 4.31, "static_dielectric_constant": 17.7, "mean_born_charges_e": {"Hf": 4.96, "O": -2.49, "Zr": 5.1}}, "notes_on_the_results": {"remarks": ["2 of the 6 melts showed Bragg peaks at first, and ended amorphous only when cooled again, faster."]}, "run_times": ["r²SCAN+rVV10 relaxation, perturbation theory with a field and Allen–Feldman sums in our DFT code (99 atoms): 969 s on 16 vCPUs (AMD EPYC)."]}